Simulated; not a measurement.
{"material": "TiN(001) on CaTiO₃(001) (orthorhombic perovskite structure)", "family": "metal films on oxides and halides", "design": {"metal": "TiN(001)", "substrate": "CaTiO3(001)"}, "interface": "TiN(001) on CaTiO₃(001) (orthorhombic perovskite structure)", "metal_structure": "rock salt", "model": "A clean film on a clean face, at 0 K. It is strained to a common cell with at least six of its atoms to a layer, and never to a smaller one or a multiple of that, even where the two lattices match, so it usually meets the face at many different sites. The work of adhesion is the work to part them, or twice the metal's surface energy if that is less. The contact angle follows from it by the Young–Dupré equation.", "method": "r²SCAN+rVV10 with PAW at 450 eV, in the DFT code. The learned potential PET-MAD searched for the face's reconstruction and the film's placing, and DFT relaxed the lowest that it found, with the ceramic's lower half held and the film's outer layers rigid. There is no dipole correction. Each material's crystal and surface energy, and an insulator's band edges, were calculated once beforehand, and aren't among this design's timed runs.", "check_against_measurements": {"summary": "The work of adhesion was compared with published wetting, mostly read at second hand (Harding 1970, Ogino 1973, Li 1992, Gladkikh 2015, and others). Nearly all is of liquid drops, whose works were divided by 0.78, the median ratio of the liquids' measured tensions to the calculated surface energies. On 46 pairs, changes were 0.73 J/m² off, against 0.84 for predicting none, but changes of substrate alone were no better than predicting none, and Fe, Co and Ni on silica came out about 1 J/m² too low. So the least change is supported only for a change of metal. A single contact angle, fitted to all pairs, does better, at 0.60. Pairs that reacted in the laboratory were left out, though some are allowed here, such as Ti on MgO. The angle was not scored, and the height and the barrier are unchecked. Three pairs that were found later, on Y₂O₃ and BaTiO₃, were missed by 0.4 to 0.6 J/m², and leave those figures nearly as they are. Only 16 of the listed crystals were compared, so the rest are unchecked, as are films of Sb, Bi and compounds.", "properties": {"work of adhesion": {"bar": "missed, with an error in a change of 0.73 J/m² where at most 0.45 was allowed, and 73% of signs right where 80% were needed", "least_change_taken_as_resolved": "0.8 J/m²"}}, "failed": {"a work of adhesion's change between two substrates": "an error in a change of 0.68 J/m², against a bar of 0.45 and 0.60 for predicting no change"}}, "warnings": ["A barrier below about 1 eV may be no barrier at all, since r²SCAN's Fermi level stops near its own conduction edge, which lies up to 0.8 eV below HSE06's.", "There is no Hubbard U, and no spin unless the metal is a magnet, so electrons that pass to the oxide's cations are poorly described.", "The film is perfectly ordered, and none of its elements is let gather at a face. Its contact angle is only formal."], "work_of_adhesion_J_per_m2": 1.47, "work_to_part_J_per_m2": 1.47, "work_to_part_before_sides_relax_J_per_m2": 2.7, "work_to_part_by_PET_MAD_J_per_m2": 0.99, "given_back_as_sides_relax_J_per_m2": {"film": 0.32, "ceramic": 0.91}, "contact_angle_degrees": 100, "metal_surface_energy_J_per_m2": 1.78, "ceramic_surface_energy_mean_of_both_faces_J_per_m2": 1.35, "first_layer_above_highest_ceramic_atom_angstrom": 1.85, "first_layer_to_nearest_ceramic_atom": {"N–O": {"least_angstrom": 2.51, "mean_angstrom": 2.74, "film_atoms": 9, "film_atoms_near_the_least": 7, "near_means_within_angstrom": 0.35}, "N–Ca": {"least_angstrom": 2.72, "mean_angstrom": 3.4, "film_atoms": 9, "film_atoms_near_the_least": 3, "near_means_within_angstrom": 0.35}, "N–Ti": {"least_angstrom": 2.17, "mean_angstrom": 3.18, "film_atoms": 9, "film_atoms_near_the_least": 2, "near_means_within_angstrom": 0.35}, "Ti–O": {"least_angstrom": 1.91, "mean_angstrom": 2.27, "film_atoms": 9, "film_atoms_near_the_least": 7, "near_means_within_angstrom": 0.35}, "Ti–Ca": {"least_angstrom": 3.21, "mean_angstrom": 3.44, "film_atoms": 9, "film_atoms_near_the_least": 8, "near_means_within_angstrom": 0.35}, "Ti–Ti": {"least_angstrom": 3.0, "mean_angstrom": 3.24, "film_atoms": 9, "film_atoms_near_the_least": 6, "near_means_within_angstrom": 0.35}}, "in_the_top_angstrom_of_a_cell_of_the_bare_face": "4 O, 2 Ca and 2 Ti", "area_angstrom2": 82.7, "film_principal_strains": [0.0435, -0.0136], "angle_as_laid_between_film_shortest_in_plane_bond_and_face_shortest_repeat_degrees": 11.3, "k_mesh": [3, 3, 1], "electron_barrier_with_HSE06_edges_eV": 0.11, "ceramic_HSE06_gap_on_its_mesh_eV": 3.94, "barrier_range_over_the_middle_atoms_eV": 1.01, "barrier_definition": "The bulk's HSE06 conduction edge, lined up on the electrostatic potential at the slab's middle atoms, less the slab's r²SCAN+rVV10 Fermi level. The range is the span of those atoms' line-ups. That span is between single sites of a thin, relaxed slab, and isn't the mean's error. In 173 test designs the innermost atoms alone moved the mean by at most about 0.25 eV.", "bulk_HSE06_and_r2SCAN_edges_seconds_on_16_CPUs": 83, "crystals": ["CaTiO₃ is indexed in Pnma, with a = 5.435 Å, b = 7.608 Å, c = 5.350 Å, as DFT relaxed it. It started from the Crystallography Open Database's entry 1567488, which PET-MAD relaxed first."], "structure_relaxed_by_PET_MAD": {"cell_angstrom": [[5.435, 7.608, 0.0], [-5.435, 7.608, 0.0], [0.0, 0.0, 29.123]], "elements": ["O", "O", "O", "O", "O", "O", "Ca", "Ca", "Ti", "Ti", "Ti", "Ti", "Ca", "Ca", "O", "O", "O", "O", "O", "O", "O", "O", "O", "O", "O", "O", "Ca", "Ca", "Ti", "Ti", "Ti", "Ti", "Ca", "Ca", "O", "O", "O", "O", "O", "O", "O", "O", "O", "O", "O", "O", "Ca", "Ca", "Ti", "Ti", "Ti", "Ti", "Ca", "Ca", "O", "O", "O", "O", "O", "O", "O", "O", "O", "O", "O", "O", "Ca", "Ca", "Ti", "Ti", "Ti", "Ti", "Ca", "Ca", "O", "O", "O", "O", "O", "O", "Ti", "Ti", "Ti", "Ti", "Ti", "Ti", "Ti", "Ti", "Ti", "N", "N", "N", "N", "N", "N", "N", "N", "N", "Ti", "Ti", "Ti", "Ti", "Ti", "Ti", "Ti", "Ti", "Ti", "N", "N", "N", "N", "N", "N", "N", "N", "N", "Ti", "Ti", "Ti", "Ti", "Ti", "Ti", "Ti", "Ti", "Ti", "N", "N", "N", "N", "N", "N", "N", "N", "N", "Ti", "Ti", "Ti", "Ti", "Ti", "Ti", "Ti", "Ti", "Ti", "N", "N", "N", "N", "N", "N", "N", "N", "N"], "positions_angstrom": [[-0.917, 11.352, 5.5], [-0.917, 3.744, 5.5], [-0.917, 7.666, 5.5], [4.517, 7.666, 5.5], [2.549, 5.705, 5.98], [-2.886, 5.705, 5.98], [0.227, 1.901, 6.401], [0.227, 9.509, 6.401], [-2.404, 7.555, 6.432], [3.031, 7.555, 6.432], [-2.404, 11.463, 6.432], [-2.404, 3.855, 6.432], [0.188, 13.313, 6.199], [0.188, 5.705, 6.199], [-2.844, 9.509, 6.447], [2.591, 9.509, 6.447], [1.121, 3.99, 7.495], [1.121, 11.598, 7.495], [1.121, 7.42, 7.495], [-4.314, 7.42, 7.495], [-1.641, 11.666, 8.058], [-1.641, 4.058, 8.058], [3.794, 7.352, 8.058], [-1.641, 7.352, 8.058], [-0.138, 9.509, 8.684], [-0.138, 1.902, 8.684], [2.568, 5.705, 9.132], [-2.866, 5.705, 9.132], [-5.295, 7.622, 9.054], [0.14, 7.622, 9.054], [0.14, 3.789, 9.054], [0.14, 11.397, 9.054], [-2.463, 9.509, 9.134], [2.972, 9.509, 9.134], [0.127, 5.705, 9.452], [0.127, 13.313, 9.452], [1.579, 3.496, 10.22], [1.579, 11.104, 10.22], [-3.856, 7.916, 10.22], [1.579, 7.916, 10.22], [-1.143, 11.143, 10.733], [-1.14, 3.497, 10.713], [-1.15, 7.9, 10.705], [4.301, 7.9, 10.742], [2.788, 5.726, 11.508], [-2.652, 5.684, 11.463], [0.281, 1.92, 11.724], [0.223, 9.519, 11.72], [-2.625, 7.62, 11.81], [2.829, 7.65, 11.81], [-2.596, 11.408, 11.848], [-2.61, 3.777, 11.814], [-0.132, 13.341, 11.764], [-0.152, 5.652, 11.736], [-2.854, 9.525, 12.226], [2.538, 9.485, 12.237], [1.032, 4.018, 12.997], [1.07, 11.665, 12.843], [1.065, 7.242, 12.94], [-4.392, 7.398, 12.95], [-1.583, 11.709, 13.416], [-1.54, 3.967, 13.392], [3.904, 7.436, 13.484], [-1.606, 7.33, 13.32], [-0.32, 9.541, 14.268], [-0.076, 1.914, 14.9], [2.635, 5.789, 14.358], [-2.698, 5.669, 14.582], [-5.148, 7.51, 14.632], [0.026, 7.62, 14.388], [0.059, 3.907, 14.618], [0.333, 11.344, 14.453], [-2.681, 9.733, 14.508], [3.049, 9.356, 14.52], [-0.412, 5.826, 15.152], [0.176, 13.188, 15.084], [1.719, 4.062, 15.402], [1.997, 11.167, 15.273], [-3.442, 7.737, 15.324], [1.504, 7.946, 15.402], [-2.041, 14.486, 17.502], [-0.206, 17.039, 17.32], [-2.753, 18.711, 17.282], [-5.11, 20.469, 17.313], [1.67, 19.511, 17.356], [-0.726, 21.198, 17.288], [-3.199, 22.929, 17.294], [-4.405, 16.111, 17.319], [-1.371, 25.444, 17.502], [1.342, 21.594, 17.405], [-2.305, 16.616, 17.266], [-4.82, 18.256, 17.33], [-1.708, 12.372, 17.299], [-0.514, 19.097, 17.182], [-2.922, 20.821, 17.227], [0.047, 14.94, 17.232], [-1.071, 23.346, 17.202], [1.955, 17.408, 17.329], [-1.702, 12.36, 19.431], [0.12, 14.912, 19.392], [-2.314, 16.63, 19.399], [-4.719, 18.288, 19.42], [1.89, 17.398, 19.421], [-0.532, 19.114, 19.364], [-2.92, 20.808, 19.369], [1.281, 21.625, 19.448], [-1.103, 23.297, 19.392], [-2.013, 14.483, 19.433], [-0.206, 17.012, 19.372], [-2.632, 18.71, 19.365], [-5.035, 20.403, 19.381], [1.608, 19.515, 19.42], [-0.809, 21.21, 19.374], [-3.216, 22.912, 19.386], [-4.424, 16.149, 19.391], [-1.408, 25.442, 19.434], [-2.014, 14.467, 21.51], [-0.202, 17.003, 21.51], [-2.617, 18.693, 21.51], [-5.033, 20.384, 21.51], [1.61, 19.539, 21.51], [-0.806, 21.229, 21.51], [-3.221, 22.92, 21.51], [-4.429, 16.157, 21.51], [-1.41, 25.456, 21.51], [1.308, 21.652, 21.51], [-2.315, 16.58, 21.51], [-4.731, 18.271, 21.51], [-1.712, 12.354, 21.51], [-0.504, 19.116, 21.51], [-2.919, 20.807, 21.51], [0.1, 14.89, 21.51], [-1.108, 23.342, 21.51], [1.912, 17.425, 21.51], [-1.712, 12.354, 23.623], [0.1, 14.89, 23.623], [-2.315, 16.58, 23.623], [-4.731, 18.271, 23.623], [1.912, 17.425, 23.623], [-0.504, 19.116, 23.623], [-2.919, 20.807, 23.623], [1.308, 21.652, 23.623], [-1.108, 23.343, 23.623], [-2.014, 14.467, 23.623], [-0.202, 17.003, 23.623], [-2.617, 18.693, 23.623], [-5.033, 20.384, 23.623], [1.61, 19.539, 23.623], [-0.806, 21.229, 23.623], [-3.221, 22.92, 23.623], [-4.429, 16.157, 23.623], [-1.41, 25.456, 23.623]]}, "structure_relaxed_by_DFT": {"cell_angstrom": [[5.435, 7.608, 0.0], [-5.435, 7.608, 0.0], [0.0, 0.0, 29.123]], "elements": ["O", "O", "O", "O", "O", "O", "Ca", "Ca", "Ti", "Ti", "Ti", "Ti", "Ca", "Ca", "O", "O", "O", "O", "O", "O", "O", "O", "O", "O", "O", "O", "Ca", "Ca", "Ti", "Ti", "Ti", "Ti", "Ca", "Ca", "O", "O", "O", "O", "O", "O", "O", "O", "O", "O", "O", "O", "Ca", "Ca", "Ti", "Ti", "Ti", "Ti", "Ca", "Ca", "O", "O", "O", "O", "O", "O", "O", "O", "O", "O", "O", "O", "Ca", "Ca", "Ti", "Ti", "Ti", "Ti", "Ca", "Ca", "O", "O", "O", "O", "O", "O", "Ti", "Ti", "Ti", "Ti", "Ti", "Ti", "Ti", "Ti", "Ti", "N", "N", "N", "N", "N", "N", "N", "N", "N", "Ti", "Ti", "Ti", "Ti", "Ti", "Ti", "Ti", "Ti", "Ti", "N", "N", "N", "N", "N", "N", "N", "N", "N", "Ti", "Ti", "Ti", "Ti", "Ti", "Ti", "Ti", "Ti", "Ti", "N", "N", "N", "N", "N", "N", "N", "N", "N", "Ti", "Ti", "Ti", "Ti", "Ti", "Ti", "Ti", "Ti", "Ti", "N", "N", "N", "N", "N", "N", "N", "N", "N"], "positions_angstrom": [[-0.917, 11.352, 5.5], [-0.917, 3.744, 5.5], [-0.917, 7.666, 5.5], [4.517, 7.666, 5.5], [2.549, 5.705, 5.98], [-2.886, 5.705, 5.98], [0.227, 1.901, 6.401], [0.227, 9.509, 6.401], [-2.404, 7.555, 6.432], [3.031, 7.555, 6.432], [-2.404, 11.463, 6.432], [-2.404, 3.855, 6.432], [0.188, 13.313, 6.199], [0.188, 5.705, 6.199], [-2.844, 9.509, 6.447], [2.591, 9.509, 6.447], [1.121, 3.99, 7.495], [1.121, 11.598, 7.495], [1.121, 7.42, 7.495], [-4.314, 7.42, 7.495], [-1.641, 11.666, 8.058], [-1.641, 4.058, 8.058], [3.794, 7.352, 8.058], [-1.641, 7.352, 8.058], [-0.138, 9.509, 8.684], [-0.138, 1.902, 8.684], [2.568, 5.705, 9.132], [-2.866, 5.705, 9.132], [-5.295, 7.622, 9.054], [0.14, 7.622, 9.054], [0.14, 3.789, 9.054], [0.14, 11.397, 9.054], [-2.463, 9.509, 9.134], [2.972, 9.509, 9.134], [0.127, 5.705, 9.452], [0.127, 13.313, 9.452], [1.579, 3.496, 10.22], [1.579, 11.104, 10.22], [-3.856, 7.916, 10.22], [1.579, 7.916, 10.22], [-1.149, 11.148, 10.669], [-1.127, 3.468, 10.674], [-1.159, 7.898, 10.621], [4.317, 7.937, 10.694], [2.805, 5.749, 11.492], [-2.625, 5.658, 11.457], [0.269, 1.94, 11.83], [0.194, 9.503, 11.642], [-2.683, 7.617, 11.814], [2.859, 7.668, 11.792], [-2.639, 11.418, 11.842], [-2.575, 3.765, 11.805], [-0.141, 13.364, 11.808], [-0.144, 5.664, 11.77], [-2.796, 9.521, 12.176], [2.564, 9.493, 12.213], [1.131, 4.028, 12.949], [1.085, 11.632, 12.782], [1.086, 7.312, 12.901], [-4.299, 7.368, 12.946], [-1.513, 11.74, 13.383], [-1.464, 3.934, 13.393], [3.975, 7.427, 13.434], [-1.5, 7.309, 13.214], [-0.422, 9.557, 14.396], [0.009, 1.903, 14.878], [2.526, 5.811, 14.159], [-2.733, 5.684, 14.401], [-5.167, 7.491, 14.808], [-0.002, 7.678, 14.352], [-0.031, 3.924, 14.845], [0.307, 11.34, 14.368], [-2.801, 9.802, 14.445], [3.105, 9.343, 14.456], [-0.415, 5.92, 15.096], [0.286, 13.135, 15.025], [1.76, 4.122, 15.324], [2.007, 11.146, 15.194], [-3.307, 7.739, 15.236], [1.558, 7.95, 15.326], [-2.01, 14.507, 17.3], [-0.15, 17.039, 17.119], [-2.732, 18.709, 17.111], [-5.09, 20.471, 17.162], [1.757, 19.544, 17.22], [-0.671, 21.245, 17.152], [-3.155, 22.923, 17.137], [-4.352, 16.117, 17.191], [-1.296, 25.424, 17.35], [1.386, 21.591, 17.311], [-2.249, 16.653, 17.16], [-4.76, 18.243, 17.26], [-1.647, 12.368, 17.186], [-0.455, 19.122, 16.978], [-2.867, 20.829, 17.146], [0.122, 14.95, 17.056], [-1.013, 23.34, 17.132], [2.012, 17.417, 17.225], [-1.641, 12.372, 19.297], [0.178, 14.93, 19.193], [-2.243, 16.642, 19.268], [-4.643, 18.301, 19.301], [1.94, 17.417, 19.298], [-0.47, 19.117, 19.148], [-2.862, 20.805, 19.248], [1.354, 21.629, 19.332], [-1.046, 23.302, 19.279], [-1.949, 14.496, 19.261], [-0.146, 17.023, 19.225], [-2.566, 18.719, 19.228], [-4.976, 20.412, 19.238], [1.673, 19.53, 19.292], [-0.75, 21.219, 19.239], [-3.153, 22.923, 19.26], [-4.362, 16.156, 19.258], [-1.345, 25.452, 19.283], [-1.952, 14.475, 21.371], [-0.14, 17.011, 21.371], [-2.555, 18.701, 21.371], [-4.971, 20.392, 21.371], [1.672, 19.547, 21.371], [-0.744, 21.237, 21.371], [-3.159, 22.928, 21.371], [-4.367, 16.166, 21.371], [-1.348, 25.464, 21.371], [1.37, 21.66, 21.371], [-2.254, 16.588, 21.371], [-4.669, 18.279, 21.371], [-1.65, 12.362, 21.371], [-0.442, 19.124, 21.371], [-2.857, 20.815, 21.371], [0.162, 14.898, 21.371], [-1.046, 23.351, 21.371], [1.974, 17.434, 21.371], [-1.65, 12.362, 23.483], [0.162, 14.898, 23.483], [-2.254, 16.588, 23.483], [-4.669, 18.279, 23.483], [1.974, 17.434, 23.483], [-0.442, 19.124, 23.483], [-2.857, 20.815, 23.483], [1.37, 21.66, 23.483], [-1.046, 23.351, 23.483], [-1.952, 14.475, 23.483], [-0.14, 17.011, 23.483], [-2.555, 18.701, 23.483], [-4.971, 20.392, 23.483], [1.672, 19.547, 23.483], [-0.744, 21.237, 23.483], [-3.159, 22.928, 23.483], [-4.367, 16.166, 23.483], [-1.348, 25.464, 23.483]]}, "run_times": ["search of a film's placings with PET-MAD (152 atoms): 209 s on 16 vCPUs (AMD EPYC).", "r²SCAN+rVV10 relaxation of a slab, 5 runs (72 to 152 atoms): 56 to 834 s each on 16 vCPUs (AMD EPYC).", "r²SCAN+rVV10 levels of a slab (152 atoms): 117 s on 16 vCPUs (AMD EPYC)."]}